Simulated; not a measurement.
{"formula": "La2FeGa2Ge4", "space_group": "I4/mmm", "property": "relaxed structure and formation energy", "method": {"name": "r²SCAN", "program": "dft", "known_error": "On magnetic metals in our tests, it missed measured formation enthalpies by 0.08 eV per atom and volumes by 2% on average. Its competing phases and elements may have used any of our builds. Put on one zero, their energies agreed within 0.13 meV per atom in nine of ten, but about one magnetic run in fifty ended in another state."}, "notes": ["A learned potential took the relaxation's first steps, and DFT finished it. No distortion of lower symmetry was looked for, except any that an order of spins or orbitals brings, so the crystal may be unstable against one.", "The hull is built from a list of measured and predicted phases of these elements, in the same method. Most of those were relaxed by a learned potential and then loosely by DFT, which in a few left the potential's cell as it was.", "In our tests the cohesive energies of 22 transition metals missed by 0.4 eV per atom on average, and a compound carries its elements' errors in proportion.", "The states at the Fermi level are averaged over about 0.1 eV.", "Our list of phases has no other structure of this formula, so none was compared.", "r²SCAN puts the magnetic metals Cr, Fe and Co too low in energy beside many of their compounds, so one that has been made can seem unstable, most of all where that element is among its competing phases. In our tests, the formation energies of CoSb, Co₂P, Zr₂Co, HfCo₂, FeGe, FeSi and Cr₃Si lay about 0.1 to 0.2 eV per atom above measured ones, but those of Pt's alloys with Cr or Fe (CrPt₃, FePt, FePt₃ and Fe₃Pt) lay about as far below.", "r²SCAN can give a metal moments that are too large, or that the real one lacks, and can choose the wrong order."], "caution": "Some of these results are doubtful; see the notes after them.", "values": {"formation_energy_eV_per_atom": -0.474, "energy_above_hull_meV_per_atom": 111, "cohesive_energy_eV_per_atom": 4.22, "band_gap_eV": 0.0, "states_at_fermi_level_per_eV_per_atom": 0.45, "unenhanced_sommerfeld_coefficient_mJ_per_K2_per_mol_of_atoms": 1.05, "density_g_per_cm3": 6.99, "volume_Å3_per_atom": 20.16, "magnetic_order": "antiferromagnetic", "kind_of_order_is_decided_in_this_method": true, "net_moment_μB_per_formula_unit": 0.0, "dimensions_of_bonding": 3, "is_polar": false, "nearest_neighbours_Å": {"Fe–Ge": 2.56, "Fe–Ga": 2.57, "La–Ge": 3.19}, "neighbours": {"La": "8 Ge at 3.19 Å and 4 Ga at 3.20 Å [cuboctahedron]", "Fe": "4 Ge at 2.56 Å and 2 Ga at 2.57 Å", "Ga": "1 Fe at 2.57 Å, 4 Ge at 2.73 Å and 4 La at 3.20 Å", "Ge": "1 Fe at 2.56 Å, 2 Ga at 2.73 Å, 2 Ge at 2.75 Å and 4 La at 3.19 Å"}, "shortest_distances_of_other_pairs_Å": {"Ga–Ga": 3.83, "La–Fe": 3.89}, "lowest_mixture_of_other_formulas": [{"formula": "LaGaGe", "space_group": "P3m1", "share_of_atoms": 0.667, "formation_energy_eV_per_atom": -0.86, "structure_is_from": "Alexandria"}, {"formula": "Ge", "share_of_atoms": 0.185}, {"formula": "Fe3Ge", "space_group": "Pm-3m", "share_of_atoms": 0.148, "formation_energy_eV_per_atom": -0.075, "structure_is_from": "the Materials Project"}], "energy_above_that_mixture_meV_per_atom": 111}, "structure": {"cell": {"a": 6.361, "c": 8.967}, "sites": [["La", "4d", 0, 0.5, 0.25], ["Fe", "2a", 0, 0, 0], ["Ga", "4e", 0, 0, 0.2862], ["Ge", "8h", 0.284, 0.284, 0]], "relaxed_in": "r²SCAN", "before_relaxation": {"source": "a calculated one from the Alexandria database", "space_group": "I4/mmm", "cell": {"a": 6.347, "c": 8.823}, "sites": [["La", "4d", 0, 0.5, 0.25], ["Fe", "2a", 0, 0, 0], ["Ga", "4e", 0, 0, 0.2826], ["Ge", "8h", 0.2734, 0.2734, 0]]}}, "notes_on_the_results": {"notes": ["The formation energy is relative to double hcp La, ferromagnetic bcc Fe, α-Ga and diamond Ge.", "In its magnetic order, a distortion strains the crystal by up to 0.3%, which is averaged out in the structure that is given."]}, "run_times": {"relaxation_and_ground_state": ["The learned potential PET-OMat, first guess at the structure, which DFT may not use (9 atoms): 8 s on 4 vCPUs (Intel Xeon).", "r²SCAN single point, 4 runs (9 atoms): from 8 s (6×6×6 k-mesh, light settings) to 35 s (8×8×8 k-mesh, spin-polarised) on 4 vCPUs (AMD EPYC), summing to 72 s.", "r²SCAN single point, 7 runs (18 atoms, spin-polarised): from 8 s (108 k-points, light settings) to 22 s (256 k-points) on 16 vCPUs, summing to 1.7 min.", "r²SCAN relaxation, 4 runs (spin-polarised): from 10 s (9 atoms, 6×6×6 k-mesh, 5 steps) to 33 s (18 atoms, 108 k-points, 5 steps) on 16 vCPUs (AMD EPYC), summing to 89 s.", "r²SCAN single point with band energies (18 atoms, 256 k-points, bands at 111 k-points, spin-polarised): 56 s on 16 vCPUs (AMD EPYC).", "Together these used 71 vCPU-minutes."]}}